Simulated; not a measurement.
{"material": "amorphous Ti₀.₉Sc₀.₁O₁.₉₅ on Ge", "family": "amorphous insulators on silicon, germanium and other cubic channels", "design": {"channel": "Ge", "host": "Ti", "guest": "Sc", "share": 0.1, "nitrogen": 0}, "what": "one periodic stack of amorphous Ti₀.₉Sc₀.₁O₁.₉₅ and Ge(001), with two interfaces", "formula": "Sc4Ti39Ge88O100", "method": "A stack is periodic, with two abrupt interfaces on Ge(001), and has no native oxide, interlayer, hydrogen or fixed charge. The insulator has just enough extra anions to take the electrons of the faces' cut bonds. The insulator was melted and quenched between the faces by the learned potential PET-MAD, with every mass set to 25 u, under restraints that keep the channel whole, its back bonds free of anions, the anions apart and the film unpolarised. Then r²SCAN relaxed it for up to about eight steps at one k-point, with the channel's inner planes held, and lined up the two sides by the potentials at their atoms. The insulator's edges are medians over 6 cells of the glass alone, which PET-MAD quenched and r²SCAN relaxed. They are from PBE0 with 1/ε∞ of exact exchange, in one snapshot of PET-MAD's zero-point and 300 K vibrations. The channel's edges are HSE06's at r²SCAN's lattice, with the valence edge raised as spin–orbit coupling raises r²SCAN's. The code is our DFT code, but for the channel's lattice and spin–orbit shift and the glass's ε∞, which are VASP's.", "check_against_measurements": {"summary": "This method failed its check, against internal photoemission from one group on 12 channels and photoemission from seven groups on silicon. Between channels, a change in the insulator's conduction edge over the channel's valence edge was 0.68 eV off (root mean square), where 0.5 was allowed and predicting no change gives 0.70. A change of insulator was 0.69 eV off for electrons, against 0.64, and 0.87 for holes, against 0.92. Without silica, both were about twice as far off as predicting no change. Against internal photoemission, the conduction edges of insulators other than silica lay 0.5 eV too low on silicon, on average, and 0.5 eV too high on germanium. Barriers for holes were 0.7 eV too high on average, and Al₂O₃'s and HfO₂'s on silicon 0.9 to 2.3 eV too high. Nine of the alloy channels weren't compared, SiGe among them. The channel's gap, which the barrier for electrons subtracts, is unchecked, as are the density, the permittivity and the bonds.", "properties": {}}, "caveats": ["The potential feels no long-range field, and it sets where the ions near the interface end up, and so the interface's dipole. Melting eight pairs again in r²SCAN moved their mean barriers by up to 0.7 eV, and the standard errors leave that out.", "A stack has a gap if r²SCAN gives it over 0.3 eV at its one k-point. The others are averaged in, and the mean is unsound if they are the majority.", "By our own rule, a cell is partly crystallised if its cations' strongest Bragg peak is over half a perfect crystal's. Glassy ones have 0.15 to 0.4 of it, and some lie between.", "The hybrid's gaps of these glasses can miss those of real films by about 2 eV either way. Silica's is 9.9 eV against a measured 8.9 (Afanas'ev and Stesmans, 2000)."], "this_stack": {"electron_barrier_ev": 1.103, "hole_barrier_ev": 3.046, "r2scan_gap_at_one_k_point_ev": 0.848}, "mean_of_all_stacks": {"electron_barrier_ev": 1.274, "hole_barrier_ev": 2.876, "percent_with_a_gap": 90.0}, "partly_crystallised": false, "strongest_bragg_peak_of_the_cations": 0.191, "mean_atom_of_the_channel_faces": {"bonds_to_insulator_anions": 2.0, "bonds_to_insulator_cations": 0.0, "bonds_along_the_face": 0.0, "share_with_under_four_bonds": 0.0}, "largest_force_left_ev_angstrom": 0.16, "quench_ps": 14.4, "structure_from_learned_potential": {"lattice_angstrom": [[11.361, 0.0, 0.0], [0.0, 11.361, 0.0], [0.0, 0.0, 30.982]], "sites_fractional": [["Ge", 0.979, 0.9818, 0.4522], ["Ge", 0.2839, 0.2671, 0.4657], ["Ge", 0.027, 0.5249, 0.4574], ["Ge", 0.2214, 0.7446, 0.4577], ["Ge", 0.5162, 0.0176, 0.4614], ["Ge", 0.7184, 0.2421, 0.4658], ["Ge", 0.4839, 0.4883, 0.461], ["Ge", 0.7756, 0.7725, 0.4556], ["Ge", 0.1359, 0.373, 0.4173], ["Ge", 0.3768, 0.1274, 0.4148], ["Ge", 0.1192, 0.8746, 0.4072], ["Ge", 0.3732, 0.6314, 0.4165], ["Ge", 0.6211, 0.3776, 0.4144], ["Ge", 0.8688, 0.1392, 0.4171], ["Ge", 0.6243, 0.8776, 0.4141], ["Ge", 0.8793, 0.6242, 0.4121], ["Ge", 0.0032, 0.2537, 0.3702], ["Ge", 0.2525, 0.0029, 0.3677], ["Ge", 0.9973, 0.7472, 0.3643], ["Ge", 0.2529, 0.5014, 0.3689], ["Ge", 0.5005, 0.2501, 0.3674], ["Ge", 0.7507, 0.0059, 0.3688], ["Ge", 0.4998, 0.7511, 0.369], ["Ge", 0.7497, 0.4991, 0.3685], ["Ge", 0.125, 0.125, 0.3209], ["Ge", 0.375, 0.375, 0.3209], ["Ge", 0.125, 0.625, 0.3209], ["Ge", 0.375, 0.875, 0.3209], ["Ge", 0.625, 0.125, 0.3209], ["Ge", 0.875, 0.375, 0.3209], ["Ge", 0.625, 0.625, 0.3209], ["Ge", 0.875, 0.875, 0.3209], ["Ge", 0.0, 0.0, 0.275], ["Ge", 0.25, 0.25, 0.275], ["Ge", 0.0, 0.5, 0.275], ["Ge", 0.25, 0.75, 0.275], ["Ge", 0.5, 0.0, 0.275], ["Ge", 0.75, 0.25, 0.275], ["Ge", 0.5, 0.5, 0.275], ["Ge", 0.75, 0.75, 0.275], ["Ge", 0.125, 0.375, 0.2292], ["Ge", 0.375, 0.125, 0.2292], ["Ge", 0.125, 0.875, 0.2292], ["Ge", 0.375, 0.625, 0.2292], ["Ge", 0.625, 0.375, 0.2292], ["Ge", 0.875, 0.125, 0.2292], ["Ge", 0.625, 0.875, 0.2292], ["Ge", 0.875, 0.625, 0.2292], ["Ge", 0.0, 0.25, 0.1833], ["Ge", 0.25, 0.0, 0.1833], ["Ge", 0.0, 0.75, 0.1833], ["Ge", 0.25, 0.5, 0.1833], ["Ge", 0.5, 0.25, 0.1833], ["Ge", 0.75, 0.0, 0.1833], ["Ge", 0.5, 0.75, 0.1833], ["Ge", 0.75, 0.5, 0.1833], ["Ge", 0.125, 0.125, 0.1375], ["Ge", 0.375, 0.375, 0.1375], ["Ge", 0.125, 0.625, 0.1375], ["Ge", 0.375, 0.875, 0.1375], ["Ge", 0.625, 0.125, 0.1375], ["Ge", 0.875, 0.375, 0.1375], ["Ge", 0.625, 0.625, 0.1375], ["Ge", 0.875, 0.875, 0.1375], ["Ge", 0.9997, 0.9991, 0.092], ["Ge", 0.2499, 0.248, 0.0904], ["Ge", 0.0011, 0.4975, 0.0904], ["Ge", 0.2513, 0.7492, 0.0911], ["Ge", 0.5025, 0.9988, 0.0891], ["Ge", 0.7534, 0.2456, 0.0897], ["Ge", 0.506, 0.4959, 0.0931], ["Ge", 0.7486, 0.7531, 0.0909], ["Ge", 0.1154, 0.3631, 0.0434], ["Ge", 0.3811, 0.1278, 0.044], ["Ge", 0.1227, 0.8732, 0.0471], ["Ge", 0.3845, 0.624, 0.0492], ["Ge", 0.6262, 0.3707, 0.0458], ["Ge", 0.8768, 0.1171, 0.0434], ["Ge", 0.6261, 0.8745, 0.0416], ["Ge", 0.8808, 0.6313, 0.0475], ["Ge", 0.0222, 0.2059, 0.9933], ["Ge", 0.2403, 0.0076, 0.0043], ["Ge", 0.9813, 0.7723, 0.999], ["Ge", 0.2678, 0.4822, 0.0104], ["Ge", 0.479, 0.2783, 0.9972], ["Ge", 0.7684, 0.9824, 0.9949], ["Ge", 0.5257, 0.7188, 0.9985], ["Ge", 0.7448, 0.5134, 0.0063], ["O", 0.829, 0.0252, 0.6866], ["Ti", 0.0599, 0.9673, 0.7665], ["O", 0.342, 0.352, 0.8809], ["O", 0.3137, 0.9198, 0.966], ["Ti", 0.1441, 0.9264, 0.5339], ["O", 0.7227, 0.0519, 0.9476], ["Ti", 0.5262, 0.6343, 0.8905], ["O", 0.2518, 0.7041, 0.715], ["O", 0.684, 0.737, 0.815], ["Ti", 0.0122, 0.4272, 0.5585], ["O", 0.8134, 0.4638, 0.9587], ["Ti", 0.7715, 0.0649, 0.8061], ["O", 0.4933, 0.4996, 0.9159], ["O", 0.2384, 0.6056, 0.829], ["O", 0.0606, 0.0214, 0.4984], ["O", 0.5246, 0.7652, 0.56], ["Ti", 0.2503, 0.4099, 0.6137], ["O", 0.4344, 0.9641, 0.6104], ["O", 0.2325, 0.2469, 0.6103], ["Ti", 0.1072, 0.7765, 0.7002], ["O", 0.514, 0.5765, 0.835], ["Ti", 0.5213, 0.5007, 0.7847], ["O", 0.9295, 0.7068, 0.8067], ["O", 0.7959, 0.5009, 0.677], ["O", 0.4505, 0.7931, 0.6903], ["Ti", 0.9018, 0.1591, 0.7104], ["Ti", 0.8236, 0.5943, 0.6271], ["Ti", 0.9763, 0.8552, 0.6106], ["O", 0.7692, 0.7117, 0.7259], ["Ti", 0.7859, 0.4183, 0.7258], ["O", 0.9973, 0.2089, 0.6613], ["O", 0.49, 0.7437, 0.9434], ["Ti", 0.8069, 0.6935, 0.8477], ["Ti", 0.2456, 0.7772, 0.8452], ["O", 0.0965, 0.5964, 0.767], ["Ti", 0.4899, 0.2001, 0.8087], ["O", 0.0039, 0.6534, 0.6963], ["O", 0.0251, 0.0064, 0.8877], ["O", 0.5467, 0.5412, 0.5088], ["O", 0.6445, 0.4311, 0.7534], ["O", 0.8034, 0.1084, 0.8661], ["Ti", 0.9898, 0.8783, 0.8547], ["Ti", 0.7532, 0.0441, 0.6279], ["O", 0.3437, 0.1238, 0.8253], ["O", 0.9534, 0.2738, 0.8473], ["O", 0.1306, 0.3764, 0.8132], ["O", 0.5085, 0.3231, 0.6812], ["O", 0.2191, 0.5658, 0.967], ["Ti", 0.7893, 0.8773, 0.7178], ["O", 0.3081, 0.7661, 0.7882], ["O", 0.1868, 0.0306, 0.5762], ["Ti", 0.0215, 0.2571, 0.7948], ["Ti", 0.5012, 0.4483, 0.6395], ["Sc", 0.3347, 0.1463, 0.5699], ["O", 0.2493, 0.8364, 0.5029], ["O", 0.9549, 0.2218, 0.9415], ["O", 0.9979, 0.2727, 0.5674], ["O", 0.1233, 0.6356, 0.4781], ["O", 0.1546, 0.1951, 0.8819], ["Ti", 0.567, 0.846, 0.8176], ["Ti", 0.3944, 0.8737, 0.9179], ["O", 0.4719, 0.7922, 0.8619], ["Ti", 0.5015, 0.9485, 0.6665], ["O", 0.3406, 0.452, 0.6693], ["Ti", 0.6352, 0.0617, 0.8956], ["O", 0.041, 0.826, 0.5584], ["O", 0.8775, 0.8771, 0.9796], ["O", 0.5271, 0.2617, 0.9441], ["O", 0.6386, 0.6157, 0.988], ["Sc", 0.5947, 0.197, 0.7156], ["O", 0.5034, 0.3537, 0.8221], ["O", 0.0995, 0.8449, 0.6483], ["O", 0.2888, 0.7197, 0.903], ["O", 0.1173, 0.4343, 0.6534], ["O", 0.6198, 0.3858, 0.6058], ["O", 0.0899, 0.7321, 0.8662], ["O", 0.6916, 0.627, 0.8938], ["O", 0.398, 0.446, 0.5938], ["O", 0.5345, 0.6429, 0.752], ["O", 0.5111, 0.9803, 0.9178], ["O", 0.7249, 0.7191, 0.5052], ["O", 0.2269, 0.2791, 0.7143], ["O", 0.5646, 0.5871, 0.663], ["O", 0.5077, 0.1838, 0.5687], ["O", 0.188, 0.906, 0.7349], ["Ti", 0.214, 0.0668, 0.8481], ["O", 0.9645, 0.4616, 0.5033], ["Ti", 0.5294, 0.9222, 0.5656], ["O", 0.7349, 0.941, 0.7648], ["O", 0.4446, 0.2358, 0.7515], ["O", 0.7631, 0.2585, 0.7077], ["Ti", 0.9542, 0.1553, 0.888], ["O", 0.6765, 0.3781, 0.8838], ["O", 0.3972, 0.9997, 0.7039], ["O", 0.7057, 0.603, 0.5882], ["O", 0.8785, 0.8779, 0.4741], ["O", 0.1063, 0.1217, 0.8022], ["O", 0.3582, 0.3729, 0.9876], ["O", 0.164, 0.4646, 0.5679], ["Sc", 0.0581, 0.1492, 0.6021], ["O", 0.0325, 0.0806, 0.7279], ["Ti", 0.354, 0.8555, 0.7353], ["O", 0.3856, 0.3799, 0.4802], ["O", 0.6739, 0.952, 0.5898], ["Ti", 0.9183, 0.6543, 0.747], ["O", 0.269, 0.1952, 0.5146], ["O", 0.6317, 0.1148, 0.4757], ["O", 0.9255, 0.9594, 0.809], ["O", 0.5516, 0.1799, 0.8691], ["Ti", 0.0894, 0.3219, 0.6896], ["O", 0.3653, 0.4788, 0.7592], ["O", 0.1388, 0.1073, 0.9796], ["Ti", 0.3669, 0.3545, 0.7162], ["O", 0.12, 0.4914, 0.8918], ["O", 0.967, 0.8468, 0.7338], ["O", 0.857, 0.8147, 0.8792], ["O", 0.0413, 0.7158, 0.9514], ["O", 0.8656, 0.7539, 0.6296], ["O", 0.9288, 0.5176, 0.5969], ["O", 0.7193, 0.2992, 0.5184], ["Ti", 0.642, 0.2638, 0.5705], ["Ti", 0.5883, 0.6994, 0.7022], ["Ti", 0.1562, 0.6368, 0.9213], ["Ti", 0.5113, 0.3452, 0.8921], ["O", 0.6332, 0.1458, 0.7837], ["O", 0.9234, 0.0089, 0.6089], ["O", 0.9795, 0.3223, 0.7354], ["O", 0.6087, 0.0764, 0.6665], ["O", 0.6442, 0.9691, 0.8448], ["O", 0.143, 0.9083, 0.82], ["O", 0.8851, 0.5429, 0.8635], ["O", 0.6536, 0.8569, 0.6827], ["O", 0.8715, 0.51, 0.764], ["O", 0.4698, 0.9783, 0.5141], ["O", 0.4782, 0.8953, 0.773], ["O", 0.8691, 0.1656, 0.7766], ["Sc", 0.0539, 0.5681, 0.8306], ["Ti", 0.1923, 0.3539, 0.8696], ["Ti", 0.7744, 0.4852, 0.9018], ["O", 0.2864, 0.9321, 0.8761], ["Ti", 0.2543, 0.6133, 0.7685], ["Ti", 0.6236, 0.6498, 0.5416], ["O", 0.7527, 0.1814, 0.6038]]}, "structure_after_r2scan": {"lattice_angstrom": [[11.361, 0.0, 0.0], [0.0, 11.361, 0.0], [0.0, 0.0, 30.982]], "sites_fractional": [["Ge", 0.9763, 0.9807, 0.4504], ["Ge", 0.2807, 0.2696, 0.4619], ["Ge", 0.0238, 0.5235, 0.4555], ["Ge", 0.2175, 0.7427, 0.4558], ["Ge", 0.5125, 0.0182, 0.4603], ["Ge", 0.7147, 0.2392, 0.4639], ["Ge", 0.4812, 0.4876, 0.4577], ["Ge", 0.7721, 0.7731, 0.4534], ["Ge", 0.1326, 0.3742, 0.4158], ["Ge", 0.3743, 0.1267, 0.4139], ["Ge", 0.1168, 0.8744, 0.4064], ["Ge", 0.3714, 0.6328, 0.4157], ["Ge", 0.6198, 0.3767, 0.4132], ["Ge", 0.8688, 0.1401, 0.4169], ["Ge", 0.6203, 0.8775, 0.4135], ["Ge", 0.876, 0.624, 0.4117], ["Ge", 0.0019, 0.2529, 0.3688], ["Ge", 0.2512, 0.0015, 0.3665], ["Ge", 0.9957, 0.7456, 0.3636], ["Ge", 0.2524, 0.5016, 0.368], ["Ge", 0.4995, 0.2487, 0.3665], ["Ge", 0.7498, 0.0056, 0.3685], ["Ge", 0.4989, 0.7503, 0.3676], ["Ge", 0.7489, 0.4983, 0.3672], ["Ge", 0.125, 0.125, 0.3209], ["Ge", 0.375, 0.375, 0.3209], ["Ge", 0.125, 0.625, 0.3209], ["Ge", 0.375, 0.875, 0.3209], ["Ge", 0.625, 0.125, 0.3209], ["Ge", 0.875, 0.375, 0.3209], ["Ge", 0.625, 0.625, 0.3209], ["Ge", 0.875, 0.875, 0.3209], ["Ge", 0.0, 0.0, 0.275], ["Ge", 0.25, 0.25, 0.275], ["Ge", 0.0, 0.5, 0.275], ["Ge", 0.25, 0.75, 0.275], ["Ge", 0.5, 0.0, 0.275], ["Ge", 0.75, 0.25, 0.275], ["Ge", 0.5, 0.5, 0.275], ["Ge", 0.75, 0.75, 0.275], ["Ge", 0.125, 0.375, 0.2292], ["Ge", 0.375, 0.125, 0.2292], ["Ge", 0.125, 0.875, 0.2292], ["Ge", 0.375, 0.625, 0.2292], ["Ge", 0.625, 0.375, 0.2292], ["Ge", 0.875, 0.125, 0.2292], ["Ge", 0.625, 0.875, 0.2292], ["Ge", 0.875, 0.625, 0.2292], ["Ge", 0.0, 0.25, 0.1833], ["Ge", 0.25, 0.0, 0.1833], ["Ge", 0.0, 0.75, 0.1833], ["Ge", 0.25, 0.5, 0.1833], ["Ge", 0.5, 0.25, 0.1833], ["Ge", 0.75, 0.0, 0.1833], ["Ge", 0.5, 0.75, 0.1833], ["Ge", 0.75, 0.5, 0.1833], ["Ge", 0.125, 0.125, 0.1375], ["Ge", 0.375, 0.375, 0.1375], ["Ge", 0.125, 0.625, 0.1375], ["Ge", 0.375, 0.875, 0.1375], ["Ge", 0.625, 0.125, 0.1375], ["Ge", 0.875, 0.375, 0.1375], ["Ge", 0.625, 0.625, 0.1375], ["Ge", 0.875, 0.875, 0.1375], ["Ge", 0.999, 0.999, 0.092], ["Ge", 0.2489, 0.2488, 0.0905], ["Ge", 0.0003, 0.4976, 0.0907], ["Ge", 0.2506, 0.7496, 0.0915], ["Ge", 0.5017, 0.9992, 0.0894], ["Ge", 0.7518, 0.2469, 0.09], ["Ge", 0.5045, 0.4975, 0.0928], ["Ge", 0.7479, 0.753, 0.0909], ["Ge", 0.1143, 0.3642, 0.0429], ["Ge", 0.3796, 0.1282, 0.0439], ["Ge", 0.1211, 0.8721, 0.0466], ["Ge", 0.381, 0.6242, 0.0482], ["Ge", 0.6248, 0.3715, 0.045], ["Ge", 0.8738, 0.117, 0.0434], ["Ge", 0.6235, 0.8738, 0.0409], ["Ge", 0.8791, 0.6302, 0.0469], ["Ge", 0.0198, 0.2058, 0.9942], ["Ge", 0.2363, 0.0102, 0.005], ["Ge", 0.9778, 0.7727, 0.999], ["Ge", 0.2666, 0.4805, 0.0099], ["Ge", 0.4763, 0.2791, 0.9972], ["Ge", 0.767, 0.9813, 0.9951], ["Ge", 0.5236, 0.7173, 0.9983], ["Ge", 0.741, 0.5152, 0.0058], ["O", 0.8267, 0.0234, 0.6849], ["Ti", 0.0545, 0.9666, 0.766], ["O", 0.3348, 0.3482, 0.8799], ["O", 0.3081, 0.9243, 0.9653], ["Ti", 0.1409, 0.9211, 0.5329], ["O", 0.7194, 0.0503, 0.9475], ["Ti", 0.5201, 0.6329, 0.89], ["O", 0.2494, 0.7058, 0.7147], ["O", 0.6791, 0.7382, 0.8137], ["Ti", 0.0057, 0.42, 0.5563], ["O", 0.8085, 0.4658, 0.9575], ["Ti", 0.7665, 0.067, 0.8063], ["O", 0.4842, 0.4987, 0.9146], ["O", 0.2352, 0.6056, 0.829], ["O", 0.0568, 0.015, 0.4977], ["O", 0.5181, 0.7635, 0.5556], ["Ti", 0.244, 0.4073, 0.6117], ["O", 0.4346, 0.9563, 0.6101], ["O", 0.2288, 0.2451, 0.6077], ["Ti", 0.1039, 0.7773, 0.7], ["O", 0.5124, 0.5761, 0.8339], ["Ti", 0.5188, 0.4978, 0.7841], ["O", 0.9239, 0.7072, 0.8063], ["O", 0.7927, 0.4981, 0.6772], ["O", 0.4493, 0.7912, 0.6903], ["Ti", 0.8965, 0.1582, 0.7084], ["Ti", 0.8147, 0.5864, 0.625], ["Ti", 0.9714, 0.8492, 0.6093], ["O", 0.7655, 0.7127, 0.7247], ["Ti", 0.7856, 0.4151, 0.7259], ["O", 0.9936, 0.2069, 0.66], ["O", 0.4842, 0.743, 0.9433], ["Ti", 0.801, 0.693, 0.847], ["Ti", 0.2394, 0.7787, 0.8452], ["O", 0.0943, 0.5993, 0.7669], ["Ti", 0.4836, 0.1993, 0.8079], ["O", 0.0009, 0.6543, 0.6964], ["O", 0.0212, 0.0062, 0.8872], ["O", 0.5465, 0.5394, 0.5056], ["O", 0.6421, 0.425, 0.7532], ["O", 0.7995, 0.1099, 0.8655], ["Ti", 0.9835, 0.8782, 0.8545], ["Ti", 0.7483, 0.0407, 0.6261], ["O", 0.3358, 0.1236, 0.8248], ["O", 0.9485, 0.274, 0.8472], ["O", 0.1237, 0.3772, 0.8125], ["O", 0.5024, 0.3225, 0.6807], ["O", 0.2166, 0.561, 0.9654], ["Ti", 0.7845, 0.8796, 0.7171], ["O", 0.3026, 0.7677, 0.7884], ["O", 0.1857, 0.0287, 0.5737], ["Ti", 0.0136, 0.2561, 0.7943], ["Ti", 0.4955, 0.4467, 0.6388], ["Sc", 0.3287, 0.1476, 0.5647], ["O", 0.2463, 0.8334, 0.5015], ["O", 0.9522, 0.222, 0.9419], ["O", 0.9935, 0.2648, 0.565], ["O", 0.1199, 0.6338, 0.4761], ["O", 0.1452, 0.1951, 0.8814], ["Ti", 0.562, 0.846, 0.8182], ["Ti", 0.3884, 0.8734, 0.9185], ["O", 0.466, 0.7895, 0.8616], ["Ti", 0.4989, 0.9456, 0.6661], ["O", 0.3353, 0.4505, 0.6682], ["Ti", 0.6312, 0.0622, 0.8959], ["O", 0.038, 0.82, 0.5578], ["O", 0.8746, 0.876, 0.9786], ["O", 0.5232, 0.2593, 0.9437], ["O", 0.6341, 0.6143, 0.9857], ["Sc", 0.5897, 0.1968, 0.7151], ["O", 0.4976, 0.3523, 0.8219], ["O", 0.0938, 0.8424, 0.6475], ["O", 0.2817, 0.722, 0.9032], ["O", 0.1118, 0.4332, 0.652], ["O", 0.6152, 0.3842, 0.6054], ["O", 0.0844, 0.7321, 0.8654], ["O", 0.686, 0.6265, 0.8929], ["O", 0.3924, 0.4434, 0.5926], ["O", 0.5326, 0.6374, 0.7504], ["O", 0.5073, 0.9788, 0.9167], ["O", 0.7227, 0.7196, 0.5036], ["O", 0.2189, 0.2815, 0.714], ["O", 0.5622, 0.5858, 0.6615], ["O", 0.503, 0.1845, 0.5678], ["O", 0.1828, 0.9067, 0.7348], ["Ti", 0.207, 0.066, 0.8481], ["O", 0.9615, 0.4576, 0.5013], ["Ti", 0.5257, 0.9193, 0.564], ["O", 0.7306, 0.9442, 0.7634], ["O", 0.4388, 0.2352, 0.7509], ["O", 0.7581, 0.2558, 0.7063], ["Ti", 0.9529, 0.1563, 0.8886], ["O", 0.6695, 0.3779, 0.8831], ["O", 0.3912, 0.9963, 0.7031], ["O", 0.6975, 0.5997, 0.5861], ["O", 0.8744, 0.8784, 0.472], ["O", 0.0992, 0.1216, 0.802], ["O", 0.3556, 0.3718, 0.9862], ["O", 0.1566, 0.46, 0.566], ["Sc", 0.0552, 0.1437, 0.6007], ["O", 0.0258, 0.0816, 0.7281], ["Ti", 0.3507, 0.8545, 0.7346], ["O", 0.3854, 0.3778, 0.477], ["O", 0.671, 0.9487, 0.5873], ["Ti", 0.9124, 0.656, 0.7461], ["O", 0.2614, 0.1997, 0.5113], ["O", 0.6369, 0.1059, 0.4721], ["O", 0.92, 0.9592, 0.8086], ["O", 0.5456, 0.1792, 0.8684], ["Ti", 0.0821, 0.323, 0.6888], ["O", 0.3618, 0.4779, 0.7586], ["O", 0.1353, 0.108, 0.9793], ["Ti", 0.3608, 0.3549, 0.7154], ["O", 0.1128, 0.4921, 0.8903], ["O", 0.962, 0.848, 0.7332], ["O", 0.8507, 0.814, 0.8786], ["O", 0.0367, 0.7143, 0.9512], ["O", 0.8629, 0.7436, 0.6273], ["O", 0.9185, 0.5061, 0.5953], ["O", 0.7127, 0.2947, 0.5171], ["Ti", 0.6372, 0.2626, 0.5695], ["Ti", 0.5872, 0.6971, 0.7013], ["Ti", 0.1514, 0.6357, 0.9215], ["Ti", 0.5051, 0.3421, 0.8916], ["O", 0.6272, 0.1458, 0.7831], ["O", 0.9189, 0.0035, 0.6078], ["O", 0.9697, 0.3229, 0.7342], ["O", 0.6051, 0.0746, 0.6662], ["O", 0.6404, 0.9697, 0.8447], ["O", 0.1368, 0.9086, 0.8198], ["O", 0.8782, 0.5422, 0.862], ["O", 0.6514, 0.8561, 0.6808], ["O", 0.8684, 0.511, 0.7637], ["O", 0.4645, 0.9868, 0.5142], ["O", 0.477, 0.8908, 0.7721], ["O", 0.8632, 0.1672, 0.7763], ["Sc", 0.0485, 0.5683, 0.83], ["Ti", 0.1847, 0.3539, 0.8689], ["Ti", 0.7682, 0.4852, 0.9011], ["O", 0.2826, 0.9319, 0.8752], ["Ti", 0.2513, 0.6143, 0.7689], ["Ti", 0.6198, 0.6485, 0.5385], ["O", 0.7478, 0.1784, 0.6027]]}, "definitions": "The barrier for holes is the channel's valence edge less the insulator's, and that for electrons is the insulator's conduction edge less the channel's. By our own rule, the glass's valence edge passes over one filled level for every 20 anions, which in oxides usually puts it 0.2 to 0.7 eV under the highest, and with nitrogen can put it further. Its conduction edge passes over up to as many empty levels that are spread over fewer than ten atoms.", "run_times": ["r²SCAN and HSE06 on the channel's crystal in our DFT code (8 atoms): 44 s on 16 vCPUs (Intel Xeon).", "melt, quench and vibrations of the glass with PET-MAD, 6 runs (106 atoms): 1,578 to 1,669 s each on 4 vCPUs (AMD EPYC).", "r²SCAN relaxation of the glass in our DFT code, 6 runs (106 atoms): 140 to 824 s each on 16 vCPUs (AMD EPYC, Intel Xeon).", "levels of the glass in our DFT code, once with HSE06 and twice with dielectric-dependent PBE0, 6 runs (106 atoms): 296 to 1,146 s each on 16 vCPUs (AMD EPYC, Intel Xeon).", "melt and quench of the insulator on the channel with PET-MAD, 10 runs (231 atoms): 574 to 2,072 s each on 16 vCPUs (AMD EPYC, Intel Xeon).", "r²SCAN relaxation of the stack in our DFT code, 10 runs (231 atoms): 263 to 1,031 s each on 16 vCPUs (AMD EPYC, Intel Xeon)."]}